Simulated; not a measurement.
{"formula": "Fe2RuRh9", "space_group": "P4/mmm", "property": "Mössbauer parameters", "of": {"nucleus": "99Ru"}, "method": {"name": "r²SCAN", "program": "dft", "known_error": "In our tests its isomer shifts missed 11 measured ones by 0.06 mm/s on average, of a range of 1.9."}, "notes": ["The parameters are for atoms at rest. Velocities are for the γ ray of 89.4 keV. The coupling is eQVzz, for the excited level's tabulated quadrupole moment Q of +231 mb (Stone, IAEA, INDC(NDS)-0833, 2021).", "The hyperfine field rests on the calculated magnetic order, leaves out its orbital and dipolar parts, which can be as large, and isn't given as a value. In our tests on two oxides, with parallel spins, it was 0.9 and 2.9 times the measured one.", "The isomer shift is against Ru metal, from the density at the nucleus by a straight line that is fitted to the measured shifts of 11 sites. Four of those are complex ions, which we calculated in salts of our own choice. We haven't compared this nucleus's calculated couplings with measured ones.", "The gradients are those of the magnetic state, whose order, uneven filling of the orbitals or slight distortion can give a site a gradient or an asymmetry that the structure's symmetry forbids.", "The remaining notes are on the crystal's structure and ground state.", "r²SCAN puts the magnetic metals Cr, Fe and Co too low in energy beside many of their compounds, so one that has been made can seem unstable, most of all where that element is among its competing phases.", "r²SCAN can give a metal moments that are too large, or that the real one lacks, and can choose the wrong order."], "caution": "Some of these results are doubtful; see the notes after them.", "values": {"sites": {"Ru": {"isomer_shift_mm_per_s": -0.08, "quadrupole_coupling_mm_per_s": -0.06, "Vzz_1e21_V_per_m2": -0.74, "asymmetry": 0, "Vzz_axis": "along c", "contact_hyperfine_field_T": null}}}, "structure": {"cell": {"a": 3.784, "c": 11.347}, "sites": [["Fe", "2g", 0, 0, 0.3378], ["Ru", "1a", 0, 0, 0], ["Rh", "1c", 0.5, 0.5, 0], ["Rh", "2e", 0, 0.5, 0.5], ["Rh", "2h", 0.5, 0.5, 0.3332], ["Rh", "4i", 0, 0.5, 0.1659]], "relaxed_in": "r²SCAN", "starting_structure": "a calculated one from the Alexandria database"}, "ground_state": {"method": "r²SCAN", "program": "dft", "energy_above_hull_meV_per_atom": 21, "magnetic_order": "antiferromagnetic"}, "notes_on_the_results": {"notes": ["At Ru, a coarser mesh of k-points changes the quadrupole coupling by 0.01 mm/s.", "At Ru the calculation gives a contact hyperfine field of zero.", "By Löwdin's projections, Ru's d orbitals hold 7.17 electrons, and dxy + dx²−y² − (dxz + dyz)/2 − dz² is +0.01, with z along the axis of Vzz. These counts move charge from anions to cations, so they compare only between sites with like neighbours, and to about 0.03 electron. A positive imbalance makes Vzz more positive, but uneven p orbitals, which aren't counted, often outweigh it."]}, "run_times": {"this_property": ["r²SCAN single point with electric field gradients, 2 runs (12 atoms, spin-polarised): 50 s (486 k-points) and 2.0 min (1,152 k-points) on 16 vCPUs (AMD EPYC).", "r²SCAN single point (12 atoms, 648 k-points, spin-polarised): 68 s on 16 vCPUs (AMD EPYC).", "Together these used 63 vCPU-minutes."]}}